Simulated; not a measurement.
{"formula": "TlInPaBr6", "space_group": "P-31c", "property": "effective masses", "method": {"name": "r²SCAN+rVV10 without spin–orbit coupling or phonons, as the bare bands' conductivity masses, averaged over each edge's carriers at 300 K", "program": "The DFT code and BoltzTraP2 26.3.1"}, "notes": ["A carrier's mass is the harmonic mean over directions.", "The distance to the next band is the least at one k-point, among the states within 0.1 eV of the edge.", "A density-of-states mass is that of one band with both spins which would hold as many carriers.", "The moments are held in their order, which a real crystal may have lost at 300 K. Another order, even of nearly the same energy, can halve or double a heavy mass.", "Values are capped at 50 mₑ. A heavier mass is only rough, and the interpolation's noise can make it far too light.", "In reality an actinide's 5f bands are much changed by spin–orbit coupling and by correlation, which are left out, so the figures for any edge that is made of them are only a rough guide.", "The remaining notes are on the crystal's structure and ground state.", "Few compounds of Pa have been made, so a missing competing phase is likelier than usual.", "A partly filled 5f shell has several states in r²SCAN, and a calculation can end in one that is up to 0.1 eV per atom above the lowest, with another gap and another ranking of the magnetic orders.", "r²SCAN puts the filled 5f levels of protactinium too high and the empty ones too low, so the real gap may be much wider than r²SCAN's, as it was by 1.5 to 2 eV in our tests of three dioxides.", "With spin–orbit coupling a gap in r²SCAN+rVV10 is usually too narrow, so it needn't be nearer the real one than the gap without.", "r²SCAN+rVV10 can choose the wrong magnetic order, or give one to a crystal that really has none."], "caution": "Some of these results are doubtful; see the notes after them.", "structure": {"cell": {"a": 8.001, "c": 12.547}, "sites": [["Tl", "2b", 0, 0, 0], ["In", "2c", "1/3", "2/3", 0.25], ["Pa", "2d", "2/3", "1/3", 0.25], ["Br", "12i", 0.0412, 0.3804, 0.6236]], "relaxed_in": "r²SCAN+rVV10", "starting_structure": "a calculated one from the Alexandria database"}, "values": {"electron_mass_mₑ": 27, "electron_masses_by_direction_mₑ": {"in the ab plane": 26, "along c": 28}, "electron_density_of_states_mass_mₑ": 13, "effective_density_of_conduction_states_at_300_K_per_cm3": 1.2e+21, "conduction_bottom_at": "M", "distance_to_the_next_conduction_band_of_its_spin_eV": 0.0, "distance_to_the_conduction_bottom_of_the_other_spin_eV": 0.42, "hole_mass_mₑ": "over 50", "hole_masses_by_direction_mₑ": {"in the ab plane": "over 50", "along c": "over 50"}, "hole_density_of_states_mass_mₑ": 21, "effective_density_of_valence_states_at_300_K_per_cm3": 2.4e+21, "valence_top_at": "Γ", "distance_to_the_next_valence_band_of_its_spin_eV": 0.0, "distance_to_the_valence_top_of_the_other_spin_eV": 1.18}, "ground_state": {"method": "r²SCAN+rVV10", "program": "dft", "energy_above_hull_meV_per_atom": 44, "magnetic_order": "ferromagnetic", "kind_of_order_is_decided_in_this_method": false}, "notes_on_the_results": {"notes": ["The valence band comes within 0.02 eV of its top at M too.", "Holes, whose edge lies at Γ: 9300 mₑ in the ab plane and 3900 along c, with a harmonic mean of 6300. Their band comes within 0.02 eV of that edge at M, where the gap counts as direct. Their density-of-states mass, that of one band with both spins which would hold as many carriers as all their valleys do, is 21.1 mₑ. At the edge's own wavevector, the next band of its spin lies 0.01 eV lower. Among the states within 0.1 eV of the edge, that vertical distance falls to zero. The other spin's edge lies about 1.18 eV lower.", "The gap of these bands, 1.22 eV, is well under HSE06's, 3.31, so their edges may be other states than the real ones, or have other shapes.", "The interpolation failed our checks on a uniform k-mesh of 81 points, so these masses are from one of 320, with any finer points near the band edges.", "A check of the slopes at some points suggests that the interpolation makes the electrons about 11% too heavy.", "The remaining notes are on the crystal's structure and ground state.", "The ground state's moments on protactinium are the spins alone, without the orbital moments that spin–orbit coupling brings. The real moments on protactinium, and their order, may be quite different, or they may vanish.", "The magnetic order is undecided, since the lowest states are too close to rank with confidence. The spins lie 7.8 Å or more apart and hardly couple, so they would be paramagnetic at all but the lowest temperatures."], "on_the_method": {"known_error": "We have no test on magnets or on bands as narrow as its electrons' and holes', whose masses depend strongly on the functional, and whose real carriers often hop as small polarons."}}, "run_times": {"this_property": ["r²SCAN+rVV10 single point with band energies, 9 runs (18 atoms, 75 k-points, spin-polarised): from 19 s (bands at 16 k-points) to 2.6 min (bands at 320 k-points) on 16 vCPUs, summing to 12 min.", "BoltzTraP2, band interpolation and Boltzmann transport, 2 runs (18 atoms, 20 bands): 4 s (42 irreducible k-points) and 8 s (200 irreducible k-points) on 4 vCPUs (AMD EPYC).", "Together these used 3.1 vCPU-hours."]}}